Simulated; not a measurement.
{"formula": "Y3Sb2As", "space_group": "I4/mmm", "property": "electric field gradients and quadrupole couplings", "method": {"name": "r²SCAN+rVV10", "program": "dft", "known_error": "In our tests on 74 crystals, 83 quadrupole couplings of various elements lay typically 10% from the measured ones, and within 25% four times in five, though small ones can be far off."}, "notes": ["The gradients are for atoms at rest. Vzz is the tensor's principal value of largest size. A coupling is the size of eQVzz/h, for the isotope's tabulated quadrupole moment Q (Stone, IAEA, INDC(NDS)-0833, 2021). A site's number counts its element's sites in the structure's order.", "Spin–orbit coupling is left out, which can move the gradients at and beside Sb. In our tests it moved some heavy elements' by next to nothing, and Bi's in Bi₂Se₃ by over half."], "caution": "Some of these results are doubtful; see the notes after them.", "values": {"sites": {"Y1": {"Vzz_1e21_V_per_m2": -2.48, "asymmetry": 0.0}, "Y2": {"Vzz_1e21_V_per_m2": 0.72, "asymmetry": 0.0}, "Sb": {"Vzz_1e21_V_per_m2": 1.05, "asymmetry": 0.0, "isotope": "121Sb", "quadrupole_coupling_size_MHz": 13.8, "highest_NQR_line_MHz": 4.15}, "As": {"Vzz_1e21_V_per_m2": -3.31, "asymmetry": 0.0, "Vzz_axis": "along c (towards a neighbouring Y)", "isotope": "75As", "quadrupole_coupling_size_MHz": 24.9, "highest_NQR_line_MHz": 12.4}}}, "structure": {"cell": {"a": 4.291, "c": 18.162}, "sites": [["Y", "2a", 0, 0, 0], ["Y", "4e", 0, 0, 0.3405], ["Sb", "4e", 0, 0, 0.168], ["As", "2b", 0, 0, 0.5]], "relaxed_in": "r²SCAN+rVV10", "starting_structure": "a calculated one from the Alexandria database"}, "ground_state": {"method": "r²SCAN+rVV10", "program": "dft", "energy_above_hull_meV_per_atom": 34, "magnetic_order": "none"}, "notes_on_the_results": {"notes": ["By Löwdin's projections, As's p orbital along the axis of Vzz holds 1.37 electrons, and the two across it 1.37 each on average. These counts move charge from anions to cations, so they compare only between sites with like neighbours, and to about 0.03 electron. In our tests an imbalance of under 0.2 electron followed the gradient poorly.", "At Y1, Y2 and Sb, a coarser mesh of k-points may change the gradient by up to a quarter, or by 0.04 × 10²¹ V/m² where it is small."]}, "run_times": {"this_property": ["r²SCAN+rVV10 single point with electric field gradients (6 atoms, 2,352 k-points): 9 s on 16 vCPUs (AMD EPYC).", "r²SCAN+rVV10 single point with electric field gradients (6 atoms, 1,125 k-points): 27 s on 4 vCPUs (Intel Xeon).", "r²SCAN+rVV10 single point (6 atoms, 512 k-points): 25 s on 4 vCPUs (Intel Xeon).", "Together these used 5.9 vCPU-minutes."]}}